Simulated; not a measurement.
{"formula": "BaSnF6", "space_group": "R-3", "property": "point defect", "of": {"defect": "F vacancy"}, "method": {"name": "DD-RSH-CAM supercell at one k-point, with the atoms held where r²SCAN left them after a search in PBEsol, and corrected for its size", "program": "VASP 6.6.1, with our DFT code for the band gap and the permittivities, and pydefect 0.10.1 for the correction", "known_error": "Seven anion vacancies' levels were 0.2 eV from measured ones on average."}, "notes": ["Charges from +1 to −1 were calculated, in a supercell of 64 atoms whose images lie 9.9 Å apart. There, at one mean-value k-point, away from Γ, VASP relaxed five defect structures with PBEsol, and then, with r²SCAN, the best at each charge that the defect held. A relaxation stops, often at its first step in the second functional, once it is predicted to gain under 4 meV more in the first or 8 meV in the second, and that gain is counted. One that runs out of steps may have up to 50 meV left. The size correction (after Kumagai and Oba) uses a static permittivity of 8.5 to 8.6 by axis.", "VASP then ran DD-RSH-CAM on three of the defect's structures and on the perfect cell, with the atoms held. Those are the states that were stable in r²SCAN or might become so, and the hybrid hasn't tested any other charge. The valence-band top is the perfect cell's highest level, moved by r²SCAN's step from its k-point to the true top, and the gap of 11.8 eV is DD-RSH-CAM's by our DFT code. These values leave out spin–orbit coupling, which hardly changes the ground state's gap. DD-RSH-CAM's share of exact exchange falls from 100% at short range to 43% at long range, which is the inverse of the crystal's electronic permittivity, and is half way between at 0.3 Å.", "In our tests on seven alkali halides, DD-RSH-CAM's gap was within 0.45 eV of the measured one in five, and 0.8 and 1.3 eV too wide in the two fluorides. So this gap may be too wide, and levels may lie nearer one edge or both than is given.", "The remaining notes are on the crystal's structure and ground state.", "The gap of a halide in r²SCAN is typically 25 to 35% too narrow, by our tests."], "caution": "Some of these results are doubtful; see the notes after them.", "structure": {"cell": {"a": 7.407, "c": 7.383}, "sites": [["Ba", "3a", 0, 0, 0], ["Sn", "3b", 0, 0, 0.5], ["F", "18f", 0.0669, 0.2346, 0.6657]], "relaxed_in": "r²SCAN", "starting_structure": "a calculated one from the Materials Project"}, "values": {"host_band_gap_eV": 11.79, "stable_charges": [1, 0, -1], "transition_levels": [{"charges": "+1/0", "above_valence_band_eV": 8.23, "below_conduction_band_eV": 3.56}, {"charges": "0/-1", "above_valence_band_eV": 8.57, "below_conduction_band_eV": 3.22}]}, "ground_state": {"method": "r²SCAN", "program": "our DFT code", "energy_above_hull_meV_per_atom": 0, "magnetic_order": "none"}, "notes_on_the_results": {"notes": ["As the Fermi level rises through the gap, the defect's charge goes from +1 to 0, then −1. (+1/0) lies 8.23 eV above the valence-band top and 3.56 eV below the conduction-band bottom. (0/−1) lies 8.57 eV above the valence-band top and 3.22 eV below the conduction-band bottom.", "Counting from the valence-band top, the study from r²SCAN's energies, in HSE06's gap of 7.8 eV, has (+1/0) at 5.30 eV; (0/−1) at 5.70 eV. That puts (+1/0) 2.55 eV and (0/−1) 2.14 eV below HSE06's conduction-band bottom.", "At a charge of +1, its nearest Sn (at first 1.97 Å away) moves about 0.25 Å outwards. At a charge of 0, with one unpaired electron and 58% of the atoms' spin on one Sn, its nearest Sn (at first 1.97 Å away) moves about 0.15 Å inwards. At a charge of −1, its nearest Sn (at first 1.97 Å away) moves about 0.4 Å inwards.", "At a charge of 0, DD-RSH-CAM leaves a force of 1.3 eV/Å, net of any in the perfect cell, on an atom, so that state might gain up to some tenths of an eV by relaxing."]}, "run_times": {"this_property": ["Our DFT code, r²SCAN DFPT permittivity and Born charges with their ground state (8 atoms, 81 k-points, further k-points of its own for the field's response): 6 s on 16 vCPUs (AMD EPYC).", "Our DFT code, RPA@r²SCAN dielectric matrix at one q-point with its ground state (8 atoms, 2×2×2 k-mesh, 1,050 empty bands, 150 eV screening cutoff): 13 s on 16 vCPUs (AMD EPYC).", "Our DFT code, DD-RSH-CAM single point (8 atoms, 54 k-points): 15 s on 16 vCPUs (AMD EPYC).", "Our DFT code, r²SCAN single point (8 atoms, 81 k-points): 6 s on 4 vCPUs (AMD EPYC).", "Our DFT code, HSE06 single point (8 atoms, 54 k-points): 15 s on 16 vCPUs (AMD EPYC).", "Our DFT code, r²SCAN single point with band energies (8 atoms, 160 k-points, bands at 4 k-points): 7 s on 4 vCPUs (AMD EPYC).", "Our DFT code, r²SCAN DFPT Γ-point phonons, permittivity and Born charges with their ground state (8 atoms, 81 k-points, further k-points of its own for the field's response): 13 s on 16 vCPUs (AMD EPYC).", "pydefect, finite-size charge corrections, 6 runs: 2 to 4 s each on 4 vCPUs, summing to 16 s.", "Its runs, timed or not, include those on the perfect crystal, and the semilocal search for the defect's structures."]}}